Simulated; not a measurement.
{"material": "amorphous Pr₁O₀.₉₁N₀.₃₉ on Si", "family": "amorphous insulators on silicon, germanium and other cubic channels", "design": {"channel": "Si", "host": "Pr", "guest": null, "share": 0.4, "nitrogen": 0.3}, "what": "one periodic stack of amorphous Pr₁O₀.₉₁N₀.₃₉ and Si(001), with two interfaces", "formula": "Pr46N22O52Si88", "method": "A stack is periodic, with two abrupt interfaces on Si(001), and has no native oxide, interlayer, hydrogen or fixed charge. The insulator has just enough extra anions to take the electrons of the faces' cut bonds. The insulator was melted and quenched between the faces by the learned potential PET-MAD, with every mass set to 25 u, under restraints that keep the channel whole, its back bonds free of anions, the anions apart and the film unpolarised. Then r²SCAN relaxed it for up to about eight steps at one k-point, with the channel's inner planes held, and lined up the two sides by the potentials at their atoms. The insulator's edges are medians over 6 cells of the glass alone, which PET-MAD quenched and r²SCAN relaxed. They are from PBE0 with 1/ε∞ of exact exchange, in one snapshot of PET-MAD's zero-point and 300 K vibrations. The channel's edges are HSE06's at r²SCAN's lattice, with the valence edge raised as spin–orbit coupling raises r²SCAN's. The code is our DFT code, but for the channel's lattice and spin–orbit shift and the glass's ε∞, which are VASP's.", "check_against_measurements": {"summary": "This method failed its check, against internal photoemission from one group on 12 channels and photoemission from seven groups on silicon. Between channels, a change in the insulator's conduction edge over the channel's valence edge was 0.68 eV off (root mean square), where 0.5 was allowed and predicting no change gives 0.70. A change of insulator was 0.69 eV off for electrons, against 0.64, and 0.87 for holes, against 0.92. Without silica, both were about twice as far off as predicting no change. Against internal photoemission, the conduction edges of insulators other than silica lay 0.5 eV too low on silicon, on average, and 0.5 eV too high on germanium. Barriers for holes were 0.7 eV too high on average, and Al₂O₃'s and HfO₂'s on silicon 0.9 to 2.3 eV too high. Nine of the alloy channels weren't compared, SiGe among them. The channel's gap, which the barrier for electrons subtracts, is unchecked, as are the density, the permittivity and the bonds.", "properties": {}}, "known_limit": "Where our DFT code holds a lanthanide's 4f shell in the core, it uses pslibrary's PAW files with an added f projector. That projector was set by agreement with VASP, so a repeat in VASP isn't wholly independent.", "caveats": ["The potential feels no long-range field, and it sets where the ions near the interface end up, and so the interface's dipole. Melting eight pairs again in r²SCAN moved their mean barriers by up to 0.7 eV, and the standard errors leave that out.", "A stack has a gap if r²SCAN gives it over 0.3 eV at its one k-point. The others are averaged in, and the mean is unsound if they are the majority.", "The learned potential treated Pr as La. DFT has Pr with its 4f shell in the core, so the edges leave out any 4f levels.", "By our own rule, a cell is partly crystallised if its cations' strongest Bragg peak is over half a perfect crystal's. Glassy ones have 0.15 to 0.4 of it, and some lie between.", "The hybrid's gaps of these glasses can miss those of real films by about 2 eV either way. Silica's is 9.9 eV against a measured 8.9 (Afanas'ev and Stesmans, 2000)."], "this_stack": {"electron_barrier_ev": 0.427, "hole_barrier_ev": 1.355, "r2scan_gap_at_one_k_point_ev": 0.607}, "mean_of_all_stacks": {"electron_barrier_ev": 0.699, "hole_barrier_ev": 1.082, "percent_with_a_gap": 60.0}, "partly_crystallised": false, "strongest_bragg_peak_of_the_cations": 0.368, "mean_atom_of_the_channel_faces": {"bonds_to_insulator_anions": 2.0, "bonds_to_insulator_cations": 0.0, "bonds_along_the_face": 0.0, "share_with_under_four_bonds": 0.0}, "largest_force_left_ev_angstrom": 0.263, "quench_ps": 13.8, "structure_from_learned_potential": {"lattice_angstrom": [[10.88, 0.0, 0.0], [0.0, 10.88, 0.0], [0.0, 0.0, 34.099]], "sites_fractional": [["Si", 0.0224, 0.0213, 0.3978], ["Si", 0.2266, 0.2356, 0.3963], ["Si", 0.9886, 0.475, 0.3978], ["Si", 0.2552, 0.7791, 0.3997], ["Si", 0.4656, 0.9761, 0.4035], ["Si", 0.7699, 0.2748, 0.4025], ["Si", 0.5178, 0.5154, 0.4006], ["Si", 0.7277, 0.7305, 0.3949], ["Si", 0.1238, 0.3737, 0.3556], ["Si", 0.3769, 0.1252, 0.3609], ["Si", 0.1245, 0.8809, 0.3569], ["Si", 0.3682, 0.6261, 0.3627], ["Si", 0.6272, 0.3757, 0.3601], ["Si", 0.8711, 0.1271, 0.3605], ["Si", 0.6161, 0.8791, 0.3601], ["Si", 0.879, 0.6234, 0.3598], ["Si", 0.9959, 0.2468, 0.3183], ["Si", 0.253, 0.0035, 0.3186], ["Si", 0.9998, 0.7509, 0.3193], ["Si", 0.2522, 0.5028, 0.3194], ["Si", 0.5013, 0.2508, 0.3204], ["Si", 0.7479, 0.0002, 0.3203], ["Si", 0.4953, 0.7477, 0.3203], ["Si", 0.7507, 0.5002, 0.3193], ["Si", 0.125, 0.125, 0.2792], ["Si", 0.375, 0.375, 0.2792], ["Si", 0.125, 0.625, 0.2792], ["Si", 0.375, 0.875, 0.2792], ["Si", 0.625, 0.125, 0.2792], ["Si", 0.875, 0.375, 0.2792], ["Si", 0.625, 0.625, 0.2792], ["Si", 0.875, 0.875, 0.2792], ["Si", 0.0, 0.0, 0.2393], ["Si", 0.25, 0.25, 0.2393], ["Si", 0.0, 0.5, 0.2393], ["Si", 0.25, 0.75, 0.2393], ["Si", 0.5, 0.0, 0.2393], ["Si", 0.75, 0.25, 0.2393], ["Si", 0.5, 0.5, 0.2393], ["Si", 0.75, 0.75, 0.2393], ["Si", 0.125, 0.375, 0.1994], ["Si", 0.375, 0.125, 0.1994], ["Si", 0.125, 0.875, 0.1994], ["Si", 0.375, 0.625, 0.1994], ["Si", 0.625, 0.375, 0.1994], ["Si", 0.875, 0.125, 0.1994], ["Si", 0.625, 0.875, 0.1994], ["Si", 0.875, 0.625, 0.1994], ["Si", 0.0, 0.25, 0.1595], ["Si", 0.25, 0.0, 0.1595], ["Si", 0.0, 0.75, 0.1595], ["Si", 0.25, 0.5, 0.1595], ["Si", 0.5, 0.25, 0.1595], ["Si", 0.75, 0.0, 0.1595], ["Si", 0.5, 0.75, 0.1595], ["Si", 0.75, 0.5, 0.1595], ["Si", 0.125, 0.125, 0.1196], ["Si", 0.375, 0.375, 0.1196], ["Si", 0.125, 0.625, 0.1196], ["Si", 0.375, 0.875, 0.1196], ["Si", 0.625, 0.125, 0.1196], ["Si", 0.875, 0.375, 0.1196], ["Si", 0.625, 0.625, 0.1196], ["Si", 0.875, 0.875, 0.1196], ["Si", 0.0012, 0.9959, 0.0785], ["Si", 0.2447, 0.2565, 0.0789], ["Si", 0.9976, 0.4983, 0.0797], ["Si", 0.2521, 0.7492, 0.0771], ["Si", 0.4927, 0.0037, 0.0805], ["Si", 0.7526, 0.2487, 0.0771], ["Si", 0.4989, 0.4992, 0.0769], ["Si", 0.7508, 0.7509, 0.0801], ["Si", 0.1125, 0.3722, 0.0369], ["Si", 0.3685, 0.1308, 0.0399], ["Si", 0.1242, 0.8731, 0.0364], ["Si", 0.3701, 0.6201, 0.0344], ["Si", 0.6279, 0.375, 0.036], ["Si", 0.8736, 0.1117, 0.0367], ["Si", 0.6126, 0.8707, 0.0433], ["Si", 0.8804, 0.6287, 0.0402], ["Si", 0.0119, 0.2181, 0.9952], ["Si", 0.2326, 0.0219, 0.999], ["Si", 0.014, 0.7323, 0.995], ["Si", 0.2119, 0.5186, 0.9959], ["Si", 0.5156, 0.2246, 0.9991], ["Si", 0.7121, 0.0052, 0.0015], ["Si", 0.5186, 0.736, 0.9971], ["Si", 0.7445, 0.5261, 0.9978], ["O", 0.5229, 0.2289, 0.5279], ["Pr", 0.6042, 0.6417, 0.483], ["Pr", 0.2263, 0.0958, 0.904], ["Pr", 0.5977, 0.2336, 0.8381], ["Pr", 0.2733, 0.5426, 0.4658], ["O", 0.0701, 0.8202, 0.5145], ["O", 0.0836, 0.3186, 0.6585], ["N", 0.3777, 0.3969, 0.8199], ["Pr", 0.1327, 0.0558, 0.7302], ["O", 0.8391, 0.3068, 0.7146], ["O", 0.118, 0.1358, 0.4116], ["Pr", 0.7415, 0.6144, 0.5843], ["O", 0.2763, 0.9479, 0.7726], ["O", 0.2639, 0.5258, 0.7145], ["Pr", 0.9462, 0.1554, 0.6383], ["Pr", 0.1938, 0.8931, 0.6412], ["Pr", 0.7808, 0.091, 0.74], ["O", 0.8969, 0.9014, 0.7772], ["O", 0.9436, 0.0452, 0.6944], ["Pr", 0.6632, 0.3442, 0.6716], ["O", 0.1118, 0.7107, 0.8038], ["N", 0.5026, 0.7864, 0.9505], ["O", 0.7315, 0.9266, 0.9591], ["N", 0.715, 0.1166, 0.8913], ["N", 0.9805, 0.4877, 0.8632], ["Pr", 0.2566, 0.9002, 0.4872], ["N", 0.6097, 0.5254, 0.7157], ["O", 0.9466, 0.26, 0.9537], ["N", 0.8805, 0.8387, 0.8717], ["O", 0.2826, 0.6369, 0.6096], ["N", 0.353, 0.8834, 0.4187], ["Pr", 0.2534, 0.7307, 0.7484], ["N", 0.2964, 0.3141, 0.5922], ["Pr", 0.446, 0.0265, 0.7216], ["N", 0.2431, 0.901, 0.8754], ["N", 0.4224, 0.6751, 0.7894], ["O", 0.2656, 0.3042, 0.4376], ["O", 0.4684, 0.3998, 0.6492], ["Pr", 0.2936, 0.7483, 0.9281], ["Pr", 0.1643, 0.4683, 0.5839], ["Pr", 0.5391, 0.0036, 0.9245], ["O", 0.4736, 0.2714, 0.9549], ["Pr", 0.295, 0.2737, 0.6628], ["Pr", 0.92, 0.7936, 0.7189], ["Pr", 0.5046, 0.3825, 0.5772], ["N", 0.7165, 0.2215, 0.4451], ["O", 0.0809, 0.1172, 0.7947], ["N", 0.3881, 0.9503, 0.5504], ["O", 0.7444, 0.9632, 0.5129], ["Pr", 0.9774, 0.264, 0.8366], ["N", 0.7966, 0.5073, 0.951], ["O", 0.6131, 0.1386, 0.6964], ["Pr", 0.7679, 0.4615, 0.7594], ["Pr", 0.5325, 0.5649, 0.8412], ["O", 0.5857, 0.8556, 0.8717], ["O", 0.7257, 0.8704, 0.7083], ["O", 0.575, 0.9626, 0.7808], ["Pr", 0.74, 0.9568, 0.8348], ["O", 0.0501, 0.5114, 0.4398], ["O", 0.3328, 0.2251, 0.7392], ["O", 0.1775, 0.7324, 0.4388], ["O", 0.8026, 0.6537, 0.5153], ["Pr", 0.9113, 0.9906, 0.9239], ["Pr", 0.2005, 0.5264, 0.8339], ["Pr", 0.2471, 0.118, 0.5651], ["Pr", 0.6878, 0.8887, 0.6421], ["O", 0.6374, 0.6367, 0.9918], ["N", 0.0703, 0.0299, 0.601], ["O", 0.4276, 0.7991, 0.7049], ["O", 0.9376, 0.7918, 0.9582], ["O", 0.5907, 0.3868, 0.8854], ["N", 0.4865, 0.475, 0.4475], ["Pr", 0.9615, 0.7104, 0.4719], ["Pr", 0.9199, 0.9121, 0.563], ["O", 0.7671, 0.7755, 0.4391], ["O", 0.1869, 0.2934, 0.8715], ["O", 0.1207, 0.1159, 0.979], ["N", 0.8509, 0.7827, 0.6126], ["O", 0.8879, 0.3691, 0.4109], ["Pr", 0.5968, 0.7454, 0.7514], ["Pr", 0.4456, 0.6174, 0.6636], ["O", 0.0289, 0.0825, 0.8761], ["O", 0.415, 0.1136, 0.8614], ["N", 0.1642, 0.4366, 0.5162], ["N", 0.6229, 0.1204, 0.9835], ["Pr", 0.7069, 0.2941, 0.9362], ["N", 0.3484, 0.5932, 0.8835], ["Pr", 0.9099, 0.6624, 0.829], ["O", 0.6244, 0.6258, 0.4073], ["Pr", 0.0732, 0.9218, 0.8282], ["O", 0.612, 0.399, 0.7956], ["O", 0.9697, 0.9572, 0.4374], ["O", 0.3038, 0.9784, 0.959], ["Pr", 0.0085, 0.4699, 0.9304], ["O", 0.7618, 0.0503, 0.599], ["Pr", 0.2774, 0.2141, 0.8091], ["Pr", 0.3696, 0.3869, 0.9052], ["Pr", 0.4319, 0.4338, 0.7539], ["O", 0.3869, 0.706, 0.4953], ["O", 0.7043, 0.4041, 0.6078], ["Pr", 0.4137, 0.7338, 0.5651], ["O", 0.121, 0.8483, 0.7031], ["N", 0.2776, 0.0556, 0.6721], ["O", 0.1724, 0.116, 0.5032], ["O", 0.1026, 0.3727, 0.7873], ["Pr", 0.7225, 0.7265, 0.93], ["Pr", 0.754, 0.006, 0.4482], ["Pr", 0.0666, 0.4269, 0.7235], ["O", 0.5537, 0.5614, 0.5434], ["Pr", 0.4081, 0.8844, 0.8302], ["O", 0.7153, 0.6453, 0.8013], ["Pr", 0.0817, 0.2856, 0.4788], ["Pr", 0.5074, 0.2559, 0.4602], ["N", 0.5684, 0.7225, 0.6152], ["Pr", 0.5952, 0.0445, 0.5503], ["O", 0.2377, 0.4353, 0.9566], ["O", 0.9427, 0.5897, 0.7386], ["O", 0.5284, 0.0356, 0.443], ["O", 0.7876, 0.1781, 0.8034], ["N", 0.1191, 0.6315, 0.975]]}, "structure_after_r2scan": {"lattice_angstrom": [[10.88, 0.0, 0.0], [0.0, 10.88, 0.0], [0.0, 0.0, 34.099]], "sites_fractional": [["Si", 0.0262, 0.0189, 0.3987], ["Si", 0.2305, 0.2323, 0.3961], ["Si", 0.99, 0.4766, 0.3997], ["Si", 0.2638, 0.7785, 0.4001], ["Si", 0.4719, 0.9782, 0.4041], ["Si", 0.7758, 0.273, 0.4039], ["Si", 0.524, 0.5103, 0.4006], ["Si", 0.7287, 0.7309, 0.3952], ["Si", 0.1247, 0.3736, 0.3571], ["Si", 0.3801, 0.1234, 0.3609], ["Si", 0.129, 0.8791, 0.3578], ["Si", 0.3727, 0.6231, 0.3632], ["Si", 0.6325, 0.372, 0.3606], ["Si", 0.8755, 0.1266, 0.3615], ["Si", 0.6184, 0.8794, 0.3604], ["Si", 0.8818, 0.6244, 0.3605], ["Si", 0.9976, 0.2477, 0.3187], ["Si", 0.2539, 0.0034, 0.3186], ["Si", 0.0014, 0.752, 0.3194], ["Si", 0.2521, 0.5021, 0.3197], ["Si", 0.5026, 0.2511, 0.3203], ["Si", 0.7499, 0.0012, 0.3205], ["Si", 0.4969, 0.7479, 0.3203], ["Si", 0.7523, 0.5007, 0.3196], ["Si", 0.125, 0.125, 0.2792], ["Si", 0.375, 0.375, 0.2792], ["Si", 0.125, 0.625, 0.2792], ["Si", 0.375, 0.875, 0.2792], ["Si", 0.625, 0.125, 0.2792], ["Si", 0.875, 0.375, 0.2792], ["Si", 0.625, 0.625, 0.2792], ["Si", 0.875, 0.875, 0.2792], ["Si", 0.0, 0.0, 0.2393], ["Si", 0.25, 0.25, 0.2393], ["Si", 0.0, 0.5, 0.2393], ["Si", 0.25, 0.75, 0.2393], ["Si", 0.5, 0.0, 0.2393], ["Si", 0.75, 0.25, 0.2393], ["Si", 0.5, 0.5, 0.2393], ["Si", 0.75, 0.75, 0.2393], ["Si", 0.125, 0.375, 0.1994], ["Si", 0.375, 0.125, 0.1994], ["Si", 0.125, 0.875, 0.1994], ["Si", 0.375, 0.625, 0.1994], ["Si", 0.625, 0.375, 0.1994], ["Si", 0.875, 0.125, 0.1994], ["Si", 0.625, 0.875, 0.1994], ["Si", 0.875, 0.625, 0.1994], ["Si", 0.0, 0.25, 0.1595], ["Si", 0.25, 0.0, 0.1595], ["Si", 0.0, 0.75, 0.1595], ["Si", 0.25, 0.5, 0.1595], ["Si", 0.5, 0.25, 0.1595], ["Si", 0.75, 0.0, 0.1595], ["Si", 0.5, 0.75, 0.1595], ["Si", 0.75, 0.5, 0.1595], ["Si", 0.125, 0.125, 0.1196], ["Si", 0.375, 0.375, 0.1196], ["Si", 0.125, 0.625, 0.1196], ["Si", 0.375, 0.875, 0.1196], ["Si", 0.625, 0.125, 0.1196], ["Si", 0.875, 0.375, 0.1196], ["Si", 0.625, 0.625, 0.1196], ["Si", 0.875, 0.875, 0.1196], ["Si", 0.0035, 0.995, 0.0794], ["Si", 0.2461, 0.2557, 0.0796], ["Si", 0.9988, 0.4976, 0.08], ["Si", 0.255, 0.7472, 0.0778], ["Si", 0.4941, 0.0027, 0.0809], ["Si", 0.753, 0.249, 0.0776], ["Si", 0.501, 0.4988, 0.0771], ["Si", 0.7527, 0.7498, 0.0807], ["Si", 0.1178, 0.374, 0.0376], ["Si", 0.371, 0.1313, 0.0408], ["Si", 0.1289, 0.8728, 0.0383], ["Si", 0.3751, 0.6211, 0.0346], ["Si", 0.6311, 0.3767, 0.036], ["Si", 0.8767, 0.112, 0.0381], ["Si", 0.6162, 0.8703, 0.0442], ["Si", 0.8846, 0.6309, 0.0408], ["Si", 0.0166, 0.2189, 0.9975], ["Si", 0.2349, 0.0219, 0.0008], ["Si", 0.0218, 0.7346, 0.9969], ["Si", 0.2181, 0.519, 0.9963], ["Si", 0.5182, 0.2242, 0.0002], ["Si", 0.7174, 0.0054, 0.0034], ["Si", 0.5256, 0.7379, 0.9974], ["Si", 0.7499, 0.5301, 0.9983], ["O", 0.5495, 0.2199, 0.5343], ["Pr", 0.6155, 0.63, 0.4819], ["Pr", 0.2427, 0.0867, 0.9047], ["Pr", 0.6186, 0.2303, 0.8418], ["Pr", 0.2844, 0.538, 0.4642], ["O", 0.0888, 0.8107, 0.5138], ["O", 0.119, 0.2641, 0.6785], ["N", 0.3977, 0.3952, 0.8193], ["Pr", 0.1697, 0.0641, 0.7281], ["O", 0.8686, 0.3064, 0.721], ["O", 0.1228, 0.1331, 0.4137], ["Pr", 0.7758, 0.5912, 0.579], ["O", 0.3115, 0.953, 0.7735], ["O", 0.2927, 0.523, 0.7206], ["Pr", 0.9787, 0.1274, 0.6429], ["Pr", 0.2439, 0.8811, 0.644], ["Pr", 0.8091, 0.0957, 0.7446], ["O", 0.9108, 0.8914, 0.7869], ["O", 0.969, 0.0298, 0.7011], ["Pr", 0.7001, 0.3454, 0.6751], ["O", 0.1287, 0.7126, 0.8022], ["N", 0.507, 0.7908, 0.9514], ["O", 0.7385, 0.9292, 0.9616], ["N", 0.7378, 0.1177, 0.8956], ["N", 0.0025, 0.4849, 0.8641], ["Pr", 0.278, 0.8837, 0.488], ["N", 0.6397, 0.5246, 0.7173], ["O", 0.9518, 0.2608, 0.9558], ["N", 0.8865, 0.8274, 0.8791], ["O", 0.3191, 0.6375, 0.6113], ["N", 0.3598, 0.8842, 0.4196], ["Pr", 0.2891, 0.7299, 0.7494], ["N", 0.3177, 0.3084, 0.5961], ["Pr", 0.4812, 0.0206, 0.7247], ["N", 0.2655, 0.8962, 0.8755], ["N", 0.4497, 0.6883, 0.7937], ["O", 0.2769, 0.2991, 0.4372], ["O", 0.5025, 0.3907, 0.6534], ["Pr", 0.3046, 0.7426, 0.9273], ["Pr", 0.2002, 0.4722, 0.5813], ["Pr", 0.5494, 0.0026, 0.9268], ["O", 0.4766, 0.2628, 0.9552], ["Pr", 0.3294, 0.2614, 0.6649], ["Pr", 0.958, 0.7964, 0.7292], ["Pr", 0.5344, 0.3758, 0.5814], ["N", 0.7248, 0.2197, 0.4471], ["O", 0.1049, 0.1103, 0.7939], ["N", 0.4328, 0.9433, 0.5626], ["O", 0.7764, 0.9659, 0.5166], ["Pr", 0.0007, 0.2586, 0.8385], ["N", 0.8057, 0.5083, 0.9521], ["O", 0.6388, 0.1586, 0.7072], ["Pr", 0.7923, 0.4646, 0.7623], ["Pr", 0.5469, 0.5532, 0.8411], ["O", 0.605, 0.8586, 0.8753], ["O", 0.7623, 0.8554, 0.7108], ["O", 0.6071, 0.959, 0.7838], ["Pr", 0.7631, 0.9562, 0.8397], ["O", 0.0532, 0.5197, 0.4408], ["O", 0.3612, 0.2181, 0.742], ["O", 0.1912, 0.73, 0.4401], ["O", 0.8176, 0.6407, 0.5115], ["Pr", 0.921, 0.9998, 0.9278], ["Pr", 0.2167, 0.5269, 0.8331], ["Pr", 0.2855, 0.1064, 0.5678], ["Pr", 0.7453, 0.8475, 0.643], ["O", 0.6434, 0.6392, 0.9921], ["N", 0.1104, 0.011, 0.6043], ["O", 0.4606, 0.7892, 0.7068], ["O", 0.946, 0.8029, 0.9622], ["O", 0.5991, 0.3816, 0.8882], ["N", 0.4958, 0.4675, 0.448], ["Pr", 0.9698, 0.7163, 0.4679], ["Pr", 0.9586, 0.8988, 0.5634], ["O", 0.7658, 0.7771, 0.4398], ["O", 0.2079, 0.2829, 0.8725], ["O", 0.1227, 0.114, 0.9813], ["N", 0.8962, 0.7508, 0.6073], ["O", 0.8869, 0.3741, 0.4125], ["Pr", 0.6278, 0.7429, 0.7547], ["Pr", 0.4872, 0.6089, 0.6663], ["O", 0.0445, 0.0743, 0.8773], ["O", 0.435, 0.115, 0.8641], ["N", 0.1951, 0.4267, 0.516], ["N", 0.629, 0.1219, 0.9866], ["Pr", 0.7152, 0.2951, 0.9391], ["N", 0.3607, 0.5857, 0.8844], ["Pr", 0.9283, 0.6676, 0.8336], ["O", 0.6272, 0.6239, 0.408], ["Pr", 0.0998, 0.9233, 0.8284], ["O", 0.6348, 0.3924, 0.7983], ["O", 0.9719, 0.9523, 0.4381], ["O", 0.3062, 0.9779, 0.9611], ["Pr", 0.0168, 0.4686, 0.9323], ["O", 0.7994, 0.0289, 0.6066], ["Pr", 0.2984, 0.2097, 0.8111], ["Pr", 0.3771, 0.3817, 0.9056], ["Pr", 0.46, 0.4172, 0.7538], ["O", 0.4056, 0.7002, 0.4981], ["O", 0.7378, 0.3892, 0.6083], ["Pr", 0.4547, 0.7256, 0.5679], ["O", 0.1558, 0.8499, 0.7055], ["N", 0.3295, 0.0472, 0.6735], ["O", 0.2137, 0.0965, 0.5051], ["O", 0.1268, 0.3633, 0.7904], ["Pr", 0.7388, 0.7352, 0.9295], ["Pr", 0.76, 0.0049, 0.4516], ["Pr", 0.0943, 0.4204, 0.728], ["O", 0.5782, 0.5458, 0.5439], ["Pr", 0.436, 0.8815, 0.8309], ["O", 0.7384, 0.6395, 0.8048], ["Pr", 0.1164, 0.2636, 0.4812], ["Pr", 0.5228, 0.2521, 0.4661], ["N", 0.6115, 0.6971, 0.6162], ["Pr", 0.6342, 0.0409, 0.5586], ["O", 0.2438, 0.4355, 0.9572], ["O", 0.9657, 0.5858, 0.7394], ["O", 0.5337, 0.0374, 0.4441], ["O", 0.8122, 0.1712, 0.8089], ["N", 0.1255, 0.6331, 0.9763]]}, "definitions": "The barrier for holes is the channel's valence edge less the insulator's, and that for electrons is the insulator's conduction edge less the channel's. By our own rule, the glass's valence edge passes over one filled level for every 20 anions, which in oxides usually puts it 0.2 to 0.7 eV under the highest, and with nitrogen can put it further. Its conduction edge passes over up to as many empty levels that are spread over fewer than ten atoms.", "run_times": ["r²SCAN and HSE06 on the channel's crystal in our DFT code (8 atoms): 26 s on 16 vCPUs (Intel Xeon).", "melt, quench and vibrations of the glass with PET-MAD, 6 runs (92 atoms): 752 to 1,828 s each on 4 vCPUs (AMD EPYC, Intel Xeon).", "r²SCAN relaxation of the glass in our DFT code, 6 runs (92 atoms): 438 to 1,367 s each on 16 vCPUs (AMD EPYC, Intel Xeon).", "levels of the glass in our DFT code, once with HSE06 and twice with dielectric-dependent PBE0, 6 runs (92 atoms): 256 to 872 s each on 16 vCPUs (AMD EPYC, Intel Xeon).", "melt and quench of the insulator on the channel with PET-MAD, 10 runs (208 atoms): 530 to 1,343 s each on 16 vCPUs (AMD EPYC, Intel Xeon).", "r²SCAN relaxation of the stack in our DFT code, 10 runs (208 atoms): 172 to 524 s each on 16 vCPUs (AMD EPYC, Intel Xeon)."]}